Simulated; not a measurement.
{"formula": "La2Pt4InSi3", "space_group": "P-4m2", "property": "Bader charges", "method": {"name": "r²SCAN, with Bader's analysis of the density", "program": "our DFT code", "known_error": "In our tests on over 100 crystals, our DFT code's and VASP's mean charges of an element differed by 0.01 e in the median, and by about 0.3 e at most, in perchlorates, where our DFT code's match a calculation with all the electrons."}, "notes": ["Sites are numbered by element in the order of the structure's list, and are given only where an element's atoms differ by 0.05 e or more.", "A Bader charge is not an oxidation state: in a salt it's usually smaller, and in an alloy it also counts how the atoms share the space.", "Our own script averages the atoms' charges, and gives any maximum of the density on a bond between two like atoms of a non-metal or metalloid to those atoms.", "Electrons between the atoms, as in an electride, count as an atom's unless the density has a maximum there.", "The values leave out spin–orbit coupling."], "values": {"mean_charges_e": {"La": 1.66, "Pt": -1.42, "In": 0.56, "Si": 0.61}, "charges_of_unlike_sites_e": {"Pt1": -1.24, "Pt2": -1.25, "Pt3": -1.61, "Si1": 0.16, "Si2": 0.83}, "mean_basin_volumes_Å3": {"La": 20.5, "Pt": 23.6, "In": 16.8, "Si": 13.7}}, "structure": {"cell": {"a": 4.343, "c": 10.252}, "sites": [["La", "2g", 0, 0.5, 0.2451], ["Pt", "1a", 0, 0, 0], ["Pt", "1b", 0.5, 0.5, 0], ["Pt", "2g", 0, 0.5, 0.6458], ["In", "1c", 0.5, 0.5, 0.5], ["Si", "1d", 0, 0, 0.5], ["Si", "2g", 0, 0.5, 0.8794]], "relaxed_in": "r²SCAN", "starting_structure": "a calculated one from the Alexandria database"}, "ground_state": {"method": "r²SCAN", "program": "our DFT code", "energy_above_hull_meV_per_atom": 53, "magnetic_order": "none"}, "run_times": {"this_property": ["Our DFT code, r²SCAN single point with Bader charges (10 atoms, 486 k-points): 45 s on 4 vCPUs (AMD EPYC)."]}}